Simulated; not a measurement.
{"formula": "Ba4GeN4", "space_group": "P-1", "property": "refractive index and optical absorption", "method": {"name": "r²SCAN by independent particles, moved to HSE06's gap, without excitons, local fields, phonons or spin–orbit coupling", "program": "dft", "known_error": "In our tests on 54 crystals with direct gaps over 1.2 eV, it missed the refractive index measured below the gap by 3% on average, while Abbe numbers were about a quarter too high, and absorption near the edge was often only half the measured."}, "notes": ["The onsets share the error of HSE06's gap. In our tests on 150 semiconductors to which it gave 1 to 4 eV, HSE06 missed the measured gap by 0.3 eV on average, and was up to about 1 eV too narrow in ionic ones.", "Coordinates of k are in the reciprocal axes of the conventional cell.", "The remaining notes are on the crystal's structure and ground state.", "The gap in r²SCAN is typically 20 to 30% too narrow, by our tests."], "values": {"refractive_index_at_long_wavelengths": 2.56, "electronic_permittivity": 6.57, "refractive_index_at_589_nm": 2.91, "refractive_index_at_589_nm_by_polarisation": {"at 21° from b": 2.81, "at 11° from c": 2.93, "at 51° from a": 3.0}, "birefringence_at_long_wavelengths": 0.125, "birefringence_at_589_nm": 0.19, "abbe_number": null, "onset_of_direct_absorption_at_1_per_μm_eV": 2.22, "onset_above_band_gap_eV": 0.11, "onset_of_direct_absorption_at_10_per_μm_eV": 2.64, "direct_absorption_at_589_nm_per_μm": 0, "efficiency_of_an_ideal_solar_cell_0.5_μm_thick_by_direct_absorption_percent": 17.5}, "structure": {"cell": {"a": 6.911, "b": 6.92, "c": 9.091, "alpha": 83.85, "beta": 74.11, "gamma": 63.63}, "sites": [["Ba", "2i", 0.0199, 0.2275, 0.0572], ["Ba", "2i", 0.1118, 0.3318, 0.633], ["Ba", "2i", 0.2702, 0.7974, 0.5438], ["Ba", "2i", 0.4233, 0.7399, 0.1312], ["Ge", "2i", 0.3626, 0.2669, 0.2447], ["N", "2i", 0.1441, 0.1651, 0.3477], ["N", "2i", 0.2312, 0.4601, 0.0888], ["N", "2i", 0.3434, 0.9515, 0.835], ["N", "2i", 0.3446, 0.4717, 0.3812]], "relaxed_in": "r²SCAN", "starting_structure": "a calculated one from the Materials Project"}, "ground_state": {"method": "r²SCAN", "program": "dft", "energy_above_hull_meV_per_atom": 44, "magnetic_order": "none"}, "notes_on_the_results": {"notes": ["Every transition is moved up by 0.62 eV, which makes the least direct gap 2.12 eV, as in HSE06. That is also its band gap, to within 0.02 eV.", "The transition across r²SCAN's least direct gap, at the zone-boundary point k = (0.5, 0.5, 0.5), is weak: its Kane energy 2|p|²/m is 0.29 eV, as a mean over polarisations. The first transition at that point whose mean Kane energy is 1 eV or more lies 1.87 eV higher.", "Some polarisation reaches 1 per μm at 2.14 eV, and at 2.37 eV all of them do, a spread of 0.24 eV. The first polarisation lies at 49° from b and the last at 19° from a, 89° apart.", "Up to 9 eV, the mean ε₂, smoothed by 0.1 eV, has peaks of 5.8 at 3.4 eV and 7.3 at 5.6 eV.", "The mean index rises by 0.3846 from 656 to 486 nm, for an Abbe number of 5.0, which doesn't count, since the crystal absorbs at or near those wavelengths.", "Sunlight (AM1.5G) offers 12.3 mA/cm² above the band gap of 2.11 eV, of which a film 500 nm thick on a mirror, with no reflection at its front, absorbs 10.5. With only the radiative loss of a perfect absorber with that gap, a film's efficiency would be 17.5%."]}, "run_times": {"this_property": ["HSE06 single point with band energies (18 atoms, 40 k-points, bands at 7 k-points): 23 s on 32 vCPUs (AMD EPYC).", "r²SCAN single point with independent-particle optics (18 atoms, 48 k-points, 186 bands, k·p interpolation between the k-points): 37 s on 16 vCPUs (AMD EPYC).", "r²SCAN single point with independent-particle optics (18 atoms, 48 k-points, 1 k-point for the optics, 70 empty bands): 18 s on 16 vCPUs (AMD EPYC).", "Together these used 27 vCPU-minutes."]}}